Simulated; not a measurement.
{"property": "core-level binding energies and their shifts (XPS)", "surface": "bare NiAl(110)", "species": "TiI4 (titanium tetraiodide), after a reaction on the surface. It is split into I3Ti (bonded to the surface's Ni) and I (bonded to the surface's Al and Ni). Within the adsorbate 1 I–Ti bond opened.", "structure_from": "r²SCAN+rVV10 in our DFT code relaxed it, after a search with a learned potential. That search was for the whole adsorbate and met this product on the way, so other products may lie lower, and the barrier to it wasn't calculated. In that functional it lies at -2.65 eV from the clean slab and the free adsorbate.", "series": ["Core levels of the products of the adsorption of compounds of Ti on bare NiAl(110), changing the ligands", "Core levels of the products of the adsorption of TiI4 on bare silicides and aluminides, changing the compound"], "slab": "The slab was cut from the bulk crystal, with 4 atomic layers. The lowest 2 are held at the bulk's places. Here its cell has 32 Ni, 32 Al, Ti and 4 I in all, on 0.92 nm², which makes 1.08 of the added species per nm².", "definition": "A binding energy is the energy that takes one electron out of that atom's core shell, with the other electrons relaxed and the nuclei held, as in the main line of an X-ray photoelectron spectrum (XPS). It counts from the Fermi level. For a shift from a gas, the clean face's work function is added. A shift is this line less the other, so that a positive one is a higher binding energy. Its initial-state part is the change in the depth of the shell's Kohn–Sham level without a hole, and its final-state part is the rest, which is negative where the hole is better screened. Satellites, multiplets and vibrations are left out.", "method": "Plane-wave PAW DFT in VASP 6.6.1, in r²SCAN, RPBE and PBEsol, all on that one structure, with a cutoff of 450 eV, real-space projectors, Gaussian smearing of 0.15 eV, a Γ-centred 3×3 mesh, and the Coulomb kernel cut off across the vacuum. The PAW files are Ni, Al_GW, Ti_sv and I. Each energy is the difference of two self-consistent total energies, with and without the hole (ΔSCF). The hole is spherical and has no spin, and the rest of the core is frozen. The runs have no spin. The electron goes to the Fermi level. Our own classical correction, for a charge and its mirror image with the calculated dipole, takes out the repulsion of the hole's periodic images. Charges are Bader's, from critic2, and count the hole's own. They're only a rough guide to a shift, since a hole makes its atom's basin swell, and the border between two atoms of one element moves easily. So a species' gain of Bader electrons overstates what the hole draws from the slab, most of all where its atom is bonded to the surface. A bond here is a distance within about 0.4 Å of the sum of two covalent radii.", "scale": "The calculation gives only differences, so each functional is made to match one measured line of each element, which no shift depends on: Ti 2p3/2 at 453.8 eV from the Fermi level in titanium (as given by the X-Ray Data Booklet); I 3d5/2 at 627.56 eV in HI gas (as given by Beach, 1985); Ni 2p3/2 at 852.8 eV from the Fermi level in NiAl (as given by Hsu et al., 1988); Al 2p3/2 at 72.7 eV from the Fermi level in aluminium (as given by Preobrajenski et al., 2021).", "known_errors": "Our lab check was on faces of metals, clean and with atoms or small molecules. r²SCAN missed 19 measured shifts of the substrate's own top atoms by 0.07 eV on average, or 20% of their mean size (RPBE by 0.06 eV and PBEsol by 0.06 eV), and by 0.1 at most, and had the right sign in 15 of the 15 of 0.2 eV or more. It missed 34 binding energies by 0.20 eV on average, or 0.05% (RPBE by 0.26 eV and PBEsol by 0.27 eV), and by 0.7 at most. In a change of those from one species or surface to another it missed by 0.29 eV, or 23% of the changes' mean size. That met our own marks. It had no case like this one, with such a species on this sort of substrate, so these values' errors may be larger. A transition metal's own line in a compound is less sure: r²SCAN missed 6 measured shifts of Ti, Cr, Fe and Co between gases by 0.45 eV on average, or 18% (HSE06 by 0.30 eV). The scale of Ti and Al is set in a metallic crystal, and carries over to other materials less well. On such scales r²SCAN's binding energies of gases were off from measurements by -0.1 to +0.1 eV for Sn, -1.2 to -0.3 eV for Ti, -1.1 to -0.3 eV for Cr, +0.3 to +0.4 eV for Fe and +0.2 to +0.9 eV for Co (at most 0.3%), and no other element was tested. A distance between such a line and another element's has that error too, and shifts between like compounds should be surer. On the molecules by which we chose the PAW files, r²SCAN's shifts differed on average from those of all-electron PySCF, whose whole core relaxes, by 0.09 eV for Ti (3%; 3 molecules; 0.10 eV in the final-state part alone), 0.05 eV for I (1%; 3 molecules; 0.32 eV in the final-state part alone), 0.08 eV for Ni (8%; 3 molecules; 0.23 eV in the final-state part alone) and 0.15 eV for Al (6%; 6 molecules; 0.09 eV in the final-state part alone). In tests on Al, Cu or Ru, a line moved by 0.02 eV on average and 0.07 at most with the holes twice as far apart, at the same coverage (6 holes, in PBEsol); by 0.01 eV on average and 0.02 at most with a finer k-mesh (6 holes, in PBEsol); by 0.04 eV on average and 0.14 at most with a cutoff of 600 eV and exact projectors (6 holes, in r²SCAN). At the top of a tall species the holes' distance moved one by 0.11 eV. No thicker slab of a metal was tested. No shift of a surface species from a free molecule was checked against measurements, and such a one also has the error of the face's vacuum level. The lines are for this coverage, and include the field of the species in the other cells. In three PBEsol tests outside metals, a quarter of the coverage moved a line by 0.14 to 0.37 eV, or 14 to 27% of the species' change to the vacuum level. A line also depends on its structure: bonds 0.02 Å shorter moved one molecule's Hf 4f by 0.22 eV.", "substrate": {"about": "Its own lines are of a hole in a supercell of 128 atoms of the bulk crystal, at the slab's calculated lattice. The scales' crystals have lattices of their own, so even a pure metal's line can differ a little from the one that sets its scale.", "binding_energy_eV": {"Ni 2p3/2": {"r²SCAN": 852.87, "RPBE": 852.87, "PBEsol": 852.87}, "Al 2p3/2": {"r²SCAN": 72.42, "RPBE": 72.48, "PBEsol": 72.46}}, "clean_face's_work_function_eV": {"r²SCAN": 4.83, "RPBE": 4.62, "PBEsol": 4.81}, "work_function_with_the_species_in_r²SCAN_eV": 4.49}, "lines": [{"line": "Ti 2p3/2", "atom": "Ti1", "which_is": "Ti in I3Ti, bonded to 3 I, and to Ni of the surface", "atoms_like_it_with_itself": 1, "bond_lengths_ang": {"I": [2.62, 2.62, 2.65], "surface Ni": [2.26]}, "height_over_the_clean_face's_outermost_heavy_atom_ang": 2.2, "doubt": "So cases with and without spin compare poorly.", "binding_energy_eV": {"RPBE": 454.82, "PBEsol": 454.8}, "shifts": [{"from": "free TiI4's Ti bonded to 4 I", "eV": {"RPBE": -3.34, "PBEsol": -3.21}, "initial-state_part_in_r²SCAN_eV": -0.6, "final-state_part_in_r²SCAN_eV": -2.78}], "in_r²SCAN": {"bader_charge_without_and_with_the_hole_e": [1.49, 1.1], "species'_gain_of_bader_electrons_with_the_hole": 1.23, "correction_for_the_hole's_images_already_included_eV": 0.0}}, {"line": "I 3d5/2", "atom": "I2", "which_is": "I, bonded to 2 Ni and 2 Al of the surface", "atoms_like_it_with_itself": 1, "bond_lengths_ang": {"surface Ni": [2.63, 2.67], "surface Al": [2.95, 2.96]}, "height_over_the_clean_face's_outermost_heavy_atom_ang": 2.1, "binding_energy_eV": {"r²SCAN": 619.92, "RPBE": 619.95, "PBEsol": 619.96}, "shifts": [{"from": "free TiI4's I bonded to Ti", "eV": {"r²SCAN": -1.41, "RPBE": -1.51, "PBEsol": -1.4}, "initial-state_part_in_r²SCAN_eV": 0.95, "final-state_part_in_r²SCAN_eV": -2.36}], "in_r²SCAN": {"bader_charge_without_and_with_the_hole_e": [-0.45, -0.06], "species'_gain_of_bader_electrons_with_the_hole": 0.68, "correction_for_the_hole's_images_already_included_eV": 0.0}}, {"line": "I 3d5/2", "atom": "I3", "which_is": "I in I3Ti, bonded to Ti, and to Ni of the surface", "atoms_like_it_with_itself": 1, "bond_lengths_ang": {"Ti": [2.65], "surface Ni": [2.71]}, "height_over_the_clean_face's_outermost_heavy_atom_ang": 2.8, "binding_energy_eV": {"r²SCAN": 619.76, "RPBE": 619.81, "PBEsol": 619.82}, "shifts": [{"from": "free TiI4's I bonded to Ti", "eV": {"r²SCAN": -1.56, "RPBE": -1.65, "PBEsol": -1.54}, "initial-state_part_in_r²SCAN_eV": 0.64, "final-state_part_in_r²SCAN_eV": -2.2}], "in_r²SCAN": {"bader_charge_without_and_with_the_hole_e": [-0.44, -0.02], "species'_gain_of_bader_electrons_with_the_hole": 0.75, "correction_for_the_hole's_images_already_included_eV": -0.01}}, {"line": "I 3d5/2", "atom": "I4", "which_is": "I in I3Ti, bonded to Ti", "atoms_like_it_with_itself": 2, "bond_lengths_ang": {"Ti": [2.62]}, "height_over_the_clean_face's_outermost_heavy_atom_ang": 3.2, "binding_energy_eV": {"r²SCAN": 619.57, "RPBE": 619.62, "PBEsol": 619.62}, "shifts": [{"from": "free TiI4's I bonded to Ti", "eV": {"r²SCAN": -1.76, "RPBE": -1.84, "PBEsol": -1.74}, "initial-state_part_in_r²SCAN_eV": 0.23, "final-state_part_in_r²SCAN_eV": -1.99}], "in_r²SCAN": {"bader_charge_without_and_with_the_hole_e": [-0.51, -0.01], "species'_gain_of_bader_electrons_with_the_hole": 0.72, "correction_for_the_hole's_images_already_included_eV": -0.02}}, {"line": "Ni 2p3/2", "atom": "Ni5", "which_is": "surface Ni bonded to 6 Al and 4 Ni, and to I of the species", "atoms_like_it_with_itself": 3, "bond_lengths_ang": {"Al": [2.38, 2.42, 2.5, 2.5, 2.54, 2.54], "Ni": [2.78, 2.78, 2.92, 2.93], "species I": [2.63]}, "height_over_the_clean_face's_outermost_heavy_atom_ang": -0.2, "binding_energy_eV": {"r²SCAN": 852.63, "RPBE": 852.62, "PBEsol": 852.63}, "shifts": [{"from": "the substrate's own line", "eV": {"r²SCAN": -0.25, "RPBE": -0.25, "PBEsol": -0.25}, "initial-state_part_in_r²SCAN_eV": -0.33, "final-state_part_in_r²SCAN_eV": 0.08}], "in_r²SCAN": {"bader_charge_without_and_with_the_hole_e": [-1.52, -0.72], "range_of_the_like_atoms'_initial-state_shifts_from_this_one_eV": [-0.01, 0.09], "correction_for_the_hole's_images_already_included_eV": 0.0}}, {"line": "Al 2p3/2", "atom": "Al6", "which_is": "surface Al bonded to 6 Ni and 4 Al, and to I of the species", "atoms_like_it_with_itself": 2, "bond_lengths_ang": {"Ni": [2.42, 2.42, 2.49, 2.51, 2.54, 2.56], "Al": [2.86, 2.88, 2.9, 2.92], "species I": [2.95]}, "height_over_the_clean_face's_outermost_heavy_atom_ang": 0.0, "binding_energy_eV": {"r²SCAN": 72.64, "RPBE": 72.68, "PBEsol": 72.69}, "shifts": [{"from": "the substrate's own line", "eV": {"r²SCAN": 0.22, "RPBE": 0.2, "PBEsol": 0.23}, "initial-state_part_in_r²SCAN_eV": 0.45, "final-state_part_in_r²SCAN_eV": -0.23}], "in_r²SCAN": {"bader_charge_without_and_with_the_hole_e": [1.59, 0.01], "correction_for_the_hole's_images_already_included_eV": 0.0}}, {"line": "Ni 2p3/2", "atom": "Ni7", "which_is": "surface Ni bonded to 6 Al and 4 Ni, and to Ti of the species", "atoms_like_it_with_itself": 1, "bond_lengths_ang": {"Al": [2.45, 2.47, 2.48, 2.49, 2.51, 2.52], "Ni": [2.79, 2.81, 2.86, 2.86], "species Ti": [2.26]}, "height_over_the_clean_face's_outermost_heavy_atom_ang": -0.1, "binding_energy_eV": {"r²SCAN": 853.34, "RPBE": 853.28, "PBEsol": 853.27}, "shifts": [{"from": "the substrate's own line", "eV": {"r²SCAN": 0.47, "RPBE": 0.41, "PBEsol": 0.4}, "initial-state_part_in_r²SCAN_eV": 0.63, "final-state_part_in_r²SCAN_eV": -0.16}], "in_r²SCAN": {"bader_charge_without_and_with_the_hole_e": [-2.04, -1.3], "correction_for_the_hole's_images_already_included_eV": 0.0}}], "agreement_of_the_functionals": {"shifts_whose_sign_they_agree_on": 7, "shifts_whose_sign_they_disagree_on": 0, "their_mean_span": "0.08 eV, or 7% of the shifts' mean size"}, "clean_face's_top_atoms'_binding_energies_in_r²SCAN_eV": ["Al bonded to 6 Ni and 4 Al, 0.0 Å deep: 72.25", "Ni bonded to 6 Al and 4 Ni, 0.2 Å deep: 852.50", "Al bonded to 8 Ni and 6 Al, 2.1 Å deep: 72.27", "Ni bonded to 8 Al and 6 Ni, 2.1 Å deep: 852.83"], "structure": {"about": "In Å, with z along the outward normal. The atoms with lines are numbered, and the rest of the species and the slab's nearest atoms follow.", "cell_ang": [[11.43, 0.0, 0.0], [-5.715, 8.082, 0.0], [0.0, 0.0, 20.0]], "atoms": ["Ti1 0.00 0.00 0.00", "I2 -4.60 0.01 -0.11", "I3 2.59 -0.02 0.60", "I4 -1.12 -2.12 1.05", "Ni5 -6.01 0.00 -2.32", "Al6 -4.56 2.08 -2.21", "Ni7 -0.27 0.00 -2.24", "I -1.16 2.10 1.05", "Al -7.47 0.00 -4.20", "Al -4.56 0.00 -4.25", "Ni -6.00 4.02 -2.39", "Ni -3.13 4.03 -2.38", "Al 1.17 0.00 -4.22", "Al -1.70 0.00 -4.26", "Al -1.67 2.05 -2.11", "Ni -3.12 2.00 -4.24", "Al -1.67 -2.05 -2.11", "Al -7.44 -2.06 -2.21", "Al -7.44 2.05 -2.22", "Ni -5.99 1.99 -4.27", "Al 1.14 2.08 -2.21", "Al 1.14 -2.09 -2.22", "Al -4.56 -2.09 -2.20", "Ni -3.08 0.00 -2.31", "Ni 2.51 -0.01 -2.11", "Ni -5.99 -1.99 -4.27", "Ni -0.28 -2.01 -4.28", "Ni -0.28 2.01 -4.28", "Al -4.57 4.04 -4.29"]}, "run_times": ["the ground state of a slab in VASP, in PBEsol and then RPBE and then r²SCAN (69 atoms): 1,201 s on 16 vCPUs (Intel Xeon).", "a core hole of a slab in VASP, in PBEsol and then RPBE and then r²SCAN, 7 runs (69 atoms): 1,070 to 2,995 s each on 16 vCPUs (AMD EPYC, Intel Xeon)."]}